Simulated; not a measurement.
{"formula": "Zr2O(PO4)2", "space_group": "C2/m", "property": "large polarons", "method": {"name": "r²SCAN, by Fröhlich's model and Feynman's solution of it, from the band masses, the Born charges and the vibrations at Γ", "program": "dft", "known_error": "In our tests on six simple semiconductors and halides, the electrons' coupling lay within 20% of the value that follows from measurements in five (listed by Devreese, arXiv:cond-mat/0004497) and was half of it in CuCl (whose measured phonon we took from memory), and holes, edges of d or f bands and compounds of Pb, Bi or Po weren't tested."}, "notes": ["Masses are in electron masses, at the polar phonons' energy from each band edge, and α is the Fröhlich coupling. The model leaves out short-range forces, which can trap a carrier whatever its α.", "Here k is in the reciprocal vectors of the cell that is given.", "The remaining notes are on the crystal's structure and ground state.", "The gap in r²SCAN is typically 20 to 30% too narrow, by our tests."], "structure": {"cell": {"a": 13.786, "b": 6.624, "c": 10.148, "beta": 131.63}, "sites": [["Zr", "4i", 0.0569, 0, 0.4021], ["Zr", "4i", 0.3157, 0, 0.8643], ["P", "4i", 0.1702, 0, 0.0422], ["P", "4i", 0.4072, 0, 0.6648], ["O", "4i", 0.0341, 0, 0.8576], ["O", "4i", 0.1138, 0, 0.656], ["O", "4i", 0.2673, 0, 0.5972], ["O", "4i", 0.2727, 0, 0.0243], ["O", "4i", 0.4842, 0, 0.8661], ["O", "8j", 0.0701, 0.3116, 0.3953], ["O", "8j", 0.1851, 0.1892, 0.1409]], "relaxed_in": "r²SCAN", "starting_structure": "a calculated one from the Materials Project"}, "values": {"electron_frohlich_coupling": 4.13, "electron_polaron_binding_meV": 357, "electron_polaron_mass_m_e": null, "hole_frohlich_coupling": 6.97, "hole_polaron_binding_meV": null, "hole_polaron_mass_m_e": null, "mean_longitudinal_polar_phonon_meV": 81}, "ground_state": {"method": "r²SCAN", "program": "dft", "energy_above_hull_meV_per_atom": 0, "magnetic_order": "none"}, "notes_on_the_results": {"notes": ["ε∞ is 3.23 and ε₀ is 9.70, and 1/ε∞ − 1/ε₀, as a mean over directions, is 0.205. The longitudinal polar modes that screen most lie between 41 and 152 meV. One mean stands for them only roughly.", "Electrons, at a point near k = (1, 0.45, −0.5): the conductivity mass is 2.1, and α uses ⟨√m⟩² = 2.3. Summed over the polar modes, α is 4.13, and with a mean phonon of 82 meV the length √(ħ/2mω) is 4.5 Å. The polaron is bound by 357 meV, and its mass is 8.1. With the band's anisotropy, the coupling adds to the polaron's mass, to first order, as α = 5.31 would in a round band. By direction and band, the masses run from about 1.1 to 15 or more, so one mass stands for them only roughly. So heavy a carrier, with so short a length, may really be a small polaron, which this model doesn't describe. The band is no ellipsoid, and by a rough estimate its warping could change the polaron's mass by over a fifth. So the polaron's mass counts as no value.", "Holes, at the zone-boundary point k = (1, 0, 0): the conductivity mass is 5.0, and α uses ⟨√m⟩² = 6.2. Summed over the polar modes, α is 6.97, and with a mean phonon of 80 meV the length √(ħ/2mω) is 2.8 Å. The polaron is bound by 643 meV, and its mass is 160. With the band's anisotropy, the coupling adds to the polaron's mass, to first order, as α = 10.07 would in a round band. By direction and band, the masses run from about 1.7 to 32 or more, so one mass stands for them only roughly. The polaron's binding and mass count as no value, since so strongly coupled a carrier may well trap itself and hop, which a large polaron's model doesn't describe. Many carriers would lie further from the edge than the band was followed, so the conductivity mass and the polaron's mass are rough.", "Each band within 0.12 eV of an edge is calculated out to 0.4 Å⁻¹ from it, and interpolated smoothly between the calculated directions. The conductivity mass is from the carriers' mean squared speed in those bands, by Boltzmann's weights. Their kT is set to two fifths of the phonons' energy, so that a parabolic band's current would be carried at that energy.", "For the coupling and the range of masses, a band is taken as a parabola in each direction, which understates α and the polaron's mass where it flattens further out. Where it doesn't reach the phonons' energy, the parabola is fitted where it comes nearest to that, and is rough. In the coupling, a split-off band counts by its Boltzmann factor at 300 K, or is left out if it's over 0.04 eV away and flat in some direction. A polaron's mass is the conductivity mass times the factor that Feynman's whole solution gives for the ellipsoid that best fits its band."]}, "run_times": {"this_property": ["r²SCAN DFPT Γ-point phonons, permittivity and Born charges with their ground state (26 atoms, 36 k-points, further k-points of its own for the field's response): 63 s on 16 vCPUs (AMD EPYC).", "r²SCAN single point with band energies, 2 runs (26 atoms, 36 k-points): 16 s (bands at 105 k-points) and 30 s (bands at 197 k-points) on 16 vCPUs (AMD EPYC).", "Together these used 29 vCPU-minutes."]}}